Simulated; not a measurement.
{"formula": "NiCrO4", "space_group": "Cmcm", "property": "shifts of the vibrations at Γ with pressure", "method": {"name": "harmonic modes at Γ, from force constants by displacements in r²SCAN+U, in cells with 2% less and more volume, with the shape and atoms relaxed, in the same magnetic order", "program": "The DFT code, with our own scripts for the modes and their slopes", "known_error": "We haven't tested a magnet's slopes against measurement, but in 14 insulators without moments, half of 62 measured slopes, all under 10 cm⁻¹ per GPa, were met within 0.4."}, "notes": ["A Grüneisen parameter is −d ln ν/d ln V, and a slope is that times the frequency over the bulk modulus, both at zero pressure and 0 K.", "In our tests, two codes' Grüneisen parameters differed by up to 0.15 for lines above 170 cm⁻¹, and mostly by up to 0.4 for those from 90 to 150, and none under 90 was compared. For a line near 90 cm⁻¹ that pressure softens fast, they were −5.9 and −4.4.", "Polar modes are taken at their transverse frequencies.", "The remaining notes are on the crystal's structure and ground state.", "In our tests on oxides of divalent Mn or Ni, the gap in r²SCAN with a U was mostly too narrow, by up to 1.8 eV.", "r²SCAN+U can choose the wrong magnetic order, or give one to a crystal that really has none."], "caution": "Some of these results are doubtful; see the notes after them.", "values": {"highest_mode_slope_cm-1_per_GPa": 2.0, "highest_mode_gruneisen_parameter": 0.16, "least_gruneisen_parameter_of_modes_from_50_cm-1": 0.01, "modes": [{"frequency_cm-1": 148, "symmetry": "B3g", "allowed_in": "Raman", "gruneisen_parameter": 1.0, "slope_cm-1_per_GPa": 1.9, "kinetic_energy_and_motion": "O 59%, Cr 41%; shifts CrO₄ groups"}, {"frequency_cm-1": 156, "symmetry": "B1u", "allowed_in": "infrared", "gruneisen_parameter": 0.5, "slope_cm-1_per_GPa": 0.9, "kinetic_energy_and_motion": "Ni 63%, O 37%"}, {"frequency_cm-1": 179, "symmetry": "B1g", "allowed_in": "Raman", "gruneisen_parameter": 0.02, "slope_cm-1_per_GPa": 0.0, "kinetic_energy_and_motion": "O 80%, Cr 20%; turns CrO₄ groups"}, {"frequency_cm-1": 186, "symmetry": "Au", "allowed_in": "neither Raman nor infrared", "gruneisen_parameter": 1.38, "slope_cm-1_per_GPa": 3.2, "kinetic_energy_and_motion": "Ni 97%"}, {"frequency_cm-1": 191, "symmetry": "Ag", "allowed_in": "Raman", "gruneisen_parameter": 1.18, "slope_cm-1_per_GPa": 2.9, "kinetic_energy_and_motion": "Cr 50%, O 50%; shifts CrO₄ groups"}, {"frequency_cm-1": 197, "symmetry": "B1g", "allowed_in": "Raman", "gruneisen_parameter": 2.04, "slope_cm-1_per_GPa": 5.1, "kinetic_energy_and_motion": "O 69%, Cr 31%; shifts CrO₄ groups"}, {"frequency_cm-1": 204, "symmetry": "B3u", "allowed_in": "infrared", "gruneisen_parameter": 0.43, "slope_cm-1_per_GPa": 1.1, "kinetic_energy_and_motion": "O 78%, Ni 18%; turns CrO₄ groups"}, {"frequency_cm-1": 204, "symmetry": "B1u", "allowed_in": "infrared", "gruneisen_parameter": 1.06, "slope_cm-1_per_GPa": 2.8, "kinetic_energy_and_motion": "Ni 63%, Cr 22%"}, {"frequency_cm-1": 244, "symmetry": "Au", "allowed_in": "neither Raman nor infrared", "gruneisen_parameter": 0.57, "slope_cm-1_per_GPa": 1.8, "kinetic_energy_and_motion": "O 100%; turns CrO₄ groups"}, {"frequency_cm-1": 254, "symmetry": "B2u", "allowed_in": "infrared", "gruneisen_parameter": 1.34, "slope_cm-1_per_GPa": 4.3, "kinetic_energy_and_motion": "Ni 83%"}, {"frequency_cm-1": 255, "symmetry": "B2g", "allowed_in": "Raman", "gruneisen_parameter": 1.76, "slope_cm-1_per_GPa": 5.7, "kinetic_energy_and_motion": "O 100%; turns CrO₄ groups"}, {"frequency_cm-1": 282, "symmetry": "B3u", "allowed_in": "infrared", "gruneisen_parameter": 2.21, "slope_cm-1_per_GPa": 7.9, "kinetic_energy_and_motion": "Ni 48%, O 44%; stretches Ni–O"}, {"frequency_cm-1": 286, "symmetry": "B2u", "allowed_in": "infrared", "gruneisen_parameter": 0.65, "slope_cm-1_per_GPa": 2.4, "kinetic_energy_and_motion": "Ni 75%, Cr 15%"}, {"frequency_cm-1": 328, "symmetry": "B3g", "allowed_in": "Raman", "gruneisen_parameter": 1.18, "slope_cm-1_per_GPa": 4.9, "kinetic_energy_and_motion": "O 81%, Cr 19%; turns CrO₄ groups"}, {"frequency_cm-1": 332, "symmetry": "B1u", "allowed_in": "infrared", "gruneisen_parameter": 1.8, "slope_cm-1_per_GPa": 7.6, "kinetic_energy_and_motion": "O 63%, Ni 32%; turns CrO₄ groups"}, {"frequency_cm-1": 377, "symmetry": "Ag", "allowed_in": "Raman", "gruneisen_parameter": 0.28, "slope_cm-1_per_GPa": 1.3, "kinetic_energy_and_motion": "O 97%; bends CrO₄ groups"}, {"frequency_cm-1": 382, "symmetry": "B3u", "allowed_in": "infrared", "gruneisen_parameter": 0.01, "slope_cm-1_per_GPa": 0.0, "kinetic_energy_and_motion": "O 77%, Cr 23%; bends CrO₄ groups"}, {"frequency_cm-1": 396, "symmetry": "B2g", "allowed_in": "Raman", "gruneisen_parameter": 0.66, "slope_cm-1_per_GPa": 3.3, "kinetic_energy_and_motion": "O 100%; bends CrO₄ groups"}, {"frequency_cm-1": 406, "symmetry": "B2u", "allowed_in": "infrared", "gruneisen_parameter": 0.49, "slope_cm-1_per_GPa": 2.5, "kinetic_energy_and_motion": "O 83%; bends CrO₄ groups"}, {"frequency_cm-1": 408, "symmetry": "B1g", "allowed_in": "Raman", "gruneisen_parameter": 0.22, "slope_cm-1_per_GPa": 1.1, "kinetic_energy_and_motion": "O 86%; bends CrO₄ groups"}, {"frequency_cm-1": 412, "symmetry": "Ag", "allowed_in": "Raman", "gruneisen_parameter": 0.07, "slope_cm-1_per_GPa": 0.4, "kinetic_energy_and_motion": "O 86%; bends CrO₄ groups"}, {"frequency_cm-1": 419, "symmetry": "B2u", "allowed_in": "infrared", "gruneisen_parameter": 0.33, "slope_cm-1_per_GPa": 1.7, "kinetic_energy_and_motion": "O 90%; bends CrO₄ groups"}, {"frequency_cm-1": 419, "symmetry": "Au", "allowed_in": "neither Raman nor infrared", "gruneisen_parameter": 1.4, "slope_cm-1_per_GPa": 7.4, "kinetic_energy_and_motion": "O 97%; bends CrO₄ groups"}, {"frequency_cm-1": 438, "symmetry": "B3g", "allowed_in": "Raman", "gruneisen_parameter": 0.86, "slope_cm-1_per_GPa": 4.8, "kinetic_energy_and_motion": "O 92%; bends CrO₄ groups"}, {"frequency_cm-1": 439, "symmetry": "B1u", "allowed_in": "infrared", "gruneisen_parameter": 0.86, "slope_cm-1_per_GPa": 4.8, "kinetic_energy_and_motion": "O 81%; bends CrO₄ groups"}, {"frequency_cm-1": 788, "symmetry": "B1g", "allowed_in": "Raman", "gruneisen_parameter": 0.55, "slope_cm-1_per_GPa": 5.5, "kinetic_energy_and_motion": "O 65%, Cr 35%; stretches Cr–O antisymmetrically"}, {"frequency_cm-1": 799, "symmetry": "B3u", "allowed_in": "infrared", "gruneisen_parameter": 0.51, "slope_cm-1_per_GPa": 5.2, "kinetic_energy_and_motion": "O 64%, Cr 35%; stretches Cr–O antisymmetrically"}, {"frequency_cm-1": 830, "symmetry": "B2u", "allowed_in": "infrared", "gruneisen_parameter": 0.47, "slope_cm-1_per_GPa": 4.9, "kinetic_energy_and_motion": "O 86%; stretches Cr–O"}, {"frequency_cm-1": 839, "symmetry": "Ag", "allowed_in": "Raman", "gruneisen_parameter": 0.46, "slope_cm-1_per_GPa": 4.9, "kinetic_energy_and_motion": "O 85%, Cr 15%; stretches Cr–O"}, {"frequency_cm-1": 956, "symmetry": "B1u", "allowed_in": "infrared", "gruneisen_parameter": 0.17, "slope_cm-1_per_GPa": 2.0, "kinetic_energy_and_motion": "O 68%, Cr 32%; stretches Cr–O antisymmetrically"}, {"frequency_cm-1": 964, "symmetry": "Ag", "allowed_in": "Raman", "gruneisen_parameter": 0.09, "slope_cm-1_per_GPa": 1.1, "kinetic_energy_and_motion": "O 83%, Cr 17%; stretches Cr–O"}, {"frequency_cm-1": 971, "symmetry": "B2u", "allowed_in": "infrared", "gruneisen_parameter": 0.08, "slope_cm-1_per_GPa": 1.0, "kinetic_energy_and_motion": "O 83%, Cr 17%; stretches Cr–O"}, {"frequency_cm-1": 992, "symmetry": "B3g", "allowed_in": "Raman", "gruneisen_parameter": 0.16, "slope_cm-1_per_GPa": 2.0, "kinetic_energy_and_motion": "O 68%, Cr 32%; stretches Cr–O antisymmetrically"}], "bulk_modulus_GPa": 79, "percent_change_of_axes_for_1_percent_of_volume": {"a": 0.08, "b": 0.42, "c": 0.5}}, "structure": {"cell": {"a": 5.466, "b": 8.211, "c": 6.175}, "sites": [["Ni", "4a", 0, 0, 0], ["Cr", "4c", 0, 0.3576, 0.25], ["O", "8f", 0, 0.2438, 0.0381], ["O", "8g", 0.2541, 0.4745, 0.25]], "relaxed_in": "r²SCAN+U (U = 2.4 eV on Ni and 1 eV on Cr)", "starting_structure": "a measured one from the Crystallography Open Database"}, "ground_state": {"method": "r²SCAN+U", "program": "dft", "energy_above_hull_meV_per_atom": 0, "magnetic_order": "antiferromagnetic"}, "notes_on_the_results": {"notes": ["Those differ slightly, which adds to the error of any difference between the runs, and can by itself fail a check.", "A separate calculation of its harmonic spectrum, by frozen waves, found no imaginary mode at its own wavevectors."]}, "run_times": {"this_property": ["r²SCAN+U relaxation in a fixed cell, 6 runs (24 atoms, 144 k-points, spin-polarised): from 24 s (1 step) to 56 s (5 steps) on 16 vCPUs (AMD EPYC), summing to 3.8 min.", "r²SCAN+U finite-difference Γ-point phonons with their ground state, 2 runs (24 atoms, 72 k-points, spin-polarised): 6.2 to 7.8 min each on 16 vCPUs (AMD EPYC).", "r²SCAN+U finite-difference Γ-point phonons with their ground state (24 atoms, 72 k-points, spin-polarised): 15 min on 16 vCPUs (AMD EPYC).", "Together these used 8.8 vCPU-hours."]}}